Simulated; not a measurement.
{"formula": "BaPTe3", "space_group": "P2_1/c", "property": "refractive index and optical absorption", "method": {"name": "r²SCAN+rVV10 by independent particles, moved to HSE06's gap, without excitons, local fields, phonons or spin–orbit coupling", "program": "dft", "known_error": "In our tests on 54 crystals with direct gaps over 1.2 eV, it missed the refractive index measured below the gap by 3% on average, while Abbe numbers were about a quarter too high, and absorption near the edge was often only half the measured."}, "notes": ["Local fields, which are strong in a molecule or a molecular ion, would lower the index most along its bonds, and can halve the birefringence. If p, d or f levels of Te form a band edge, spin–orbit coupling mixes them, which can brighten a weak or forbidden transition, though not one that parity forbids, and can shrink the spread between polarisations.", "The onsets share the error of HSE06's gap. In our tests on 150 semiconductors to which it gave 1 to 4 eV, HSE06 missed the measured gap by 0.3 eV on average, and was up to about 1 eV too narrow in ionic ones.", "Coordinates of k are in the reciprocal axes of the conventional cell.", "The remaining notes are on the crystal's structure and ground state.", "The gap in r²SCAN+rVV10 is typically 20 to 30% too narrow, by our tests."], "caution": "Some of these results are doubtful; see the notes after them.", "structure": {"cell": {"a": 7.745, "b": 8.346, "c": 13.169, "beta": 124.66}, "sites": [["Ba", "4e", 0.2212, 0.0903, 0.2531], ["P", "4e", 0.1023, 0.6046, 0.0579], ["Te", "4e", 0.1449, 0.1991, 0.9597], ["Te", "4e", 0.2718, 0.7159, 0.9617], ["Te", "4e", 0.3493, 0.5023, 0.2667]], "relaxed_in": "r²SCAN+rVV10", "starting_structure": "a calculated one from the Alexandria database"}, "values": {"refractive_index_at_long_wavelengths": 2.89, "electronic_permittivity": 8.36, "refractive_index_at_589_nm": 3.69, "refractive_index_at_589_nm_by_polarisation": {"along b": 3.49, "at 8° from a": 3.67, "nearly perpendicular to the ab plane": 3.89}, "birefringence_at_long_wavelengths": 0.124, "birefringence_at_589_nm": 0.404, "abbe_number": null, "onset_of_direct_absorption_at_1_per_μm_eV": 1.95, "onset_above_band_gap_eV": 0.17, "onset_of_direct_absorption_at_10_per_μm_eV": 2.18, "direct_absorption_at_589_nm_per_μm": 7.4, "efficiency_of_an_ideal_solar_cell_0.5_μm_thick_by_direct_absorption_percent": 21.6}, "ground_state": {"method": "r²SCAN+rVV10", "program": "dft", "energy_above_hull_meV_per_atom": 16, "magnetic_order": "none"}, "notes_on_the_results": {"notes": ["Every transition is moved up by 0.44 eV, which makes the least direct gap 1.92 eV, as in HSE06. The band gap in HSE06 is 1.79 eV, and without phonons nothing is absorbed between the two.", "The transition across r²SCAN+rVV10's least direct gap, at a point near k = (0.26, 0.3, −0.73), is weak: its Kane energy 2|p|²/m is 0.23 eV, as a mean over polarisations. The first transition at that point whose mean Kane energy is 1 eV or more lies 0.41 eV higher.", "Some polarisation reaches 1 per μm at 1.94 eV, and at 2.02 eV all of them do, a spread of 0.08 eV. The first polarisation lies along b and the last perpendicular to the bc plane, 90° apart.", "Up to 9 eV, the mean ε₂, smoothed by 0.1 eV, has a peak of 9.2 at 5.6 eV.", "Light of 589 nm lies above the direct gap, so the index there is the real part of a complex one, which we haven't tested and which can change fast with the wavelength. The mean index rises by 0.2307 from 656 to 486 nm, for an Abbe number of 11.6, which doesn't count, since the crystal absorbs at or near those wavelengths.", "Sunlight (AM1.5G) offers 19.9 mA/cm² above the band gap of 1.79 eV, of which a film 500 nm thick on a mirror, with no reflection at its front, absorbs 15.8 by direct transitions. With only the radiative loss of a perfect absorber with that gap, a film's efficiency would be 21.6%.", "Spin–orbit coupling, which is left out, narrows the least direct gap by 0.06 eV, and may move the onsets by as much."]}, "run_times": {"this_property": ["HSE06 single point with band energies (20 atoms, 18 k-points, bands at 9 k-points): 32 s on 32 vCPUs (AMD EPYC).", "r²SCAN+rVV10 single point with independent-particle optics (20 atoms, 24 k-points, 12-point k-mesh for the optics, 265 bands, k·p interpolation between the k-points): 50 s on 16 vCPUs (AMD EPYC).", "r²SCAN+rVV10 single point with independent-particle optics (20 atoms, 24 k-points, 1 k-point for the optics, 54 empty bands): 26 s on 16 vCPUs (AMD EPYC).", "Together these used 37 vCPU-minutes."]}}